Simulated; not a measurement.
{"step": "CHCHCO* → CCHCO* + H*", "face": "Co(0001)", "about": "Part of a network of reactions for the thermal atomic layer deposition of Co on itself. The slab was cut from the crystal at rev-vdW-DF2's lattice (a = 2.478, c = 4.003 Å), and is 6.0 Å thick, with its lowest 50% of atoms held. It's a magnet in rev-vdW-DF2, with up to 1.7 μB on an atom, and the learned potentials that proposed its structures take no spin. In rev-vdW-DF2's tests of this slab with Cl, CO and an adatom, a finer k-mesh than the energies' moved an energy of adsorption by up to 0.02 eV (1.2%), a wider cell (where the site was the same) by 0.01 eV (0.7%), and more held layers by 0.02 eV (0.9%), where the percentages are of those energies' mean size. r²SCAN+rVV10 makes the clean slab a stronger magnet than rev-vdW-DF2 does (1.80 μB an atom against 1.67), and can stand apart on it: counted from CH₄ and H₂, it puts a C atom 0.67 eV higher, against at most 0.13 on the pure metals without spin.", "method": "Plane-wave PAW DFT in our DFT code. rev-vdW-DF2 made the structures and vibrations, from starts that learned potentials proposed, and r²SCAN+rVV10, optB88-vdW and RPBE are single points on those structures. optB88-vdW is close kin to rev-vdW-DF2, so their agreement shows little, and RPBE has no dispersion, so it binds large fragments too weakly. A star marks what is adsorbed. Each fragment is alone in its cell on a clean face, where a film that grows is crowded and rough. Energies are electronic, with no zero-point energy unless they say so. The slab is Co64, with its lowest 32 atoms held, in a cell of 0.85 nm² by 22.5 Å, with a dipole correction. Its k-mesh is 2×2 shifted for structures and 3×3 shifted for energies, which are extrapolated from a Gaussian smearing of 0.2 eV. Each energy had a search for lower electronic states. rev-vdW-DF2's also tested for a magnet, and the other methods have spin only where it found one. Wavenumbers are with the slab held still, so by the reduced mass the stretch of a bond to one of its atoms is too low, by up to about half where that atom is much the lighter. Reactants and products are each at their lowest found, and apart, from runs that aren't among those timed here. Atoms count as bonded within 1.22 times the sum of their covalent radii plus 0.1 Å, and hollows of different stacking aren't told apart.", "search": "The learned potential PET-MAD began 18 scans and 40 guesses with the bonds half made, and refined the lowest, which it also tried at 24 other places. Another learned potential climbed from 32 copies of the lowest tops. DFT tried 2 of the lowest paths, and a lower one may exist. Moves between sites and conformers are taken to be faster than the step. One calculator jumped between all these structures, which is the likely cause of any warning on its trajectory's energy.", "known_errors": ["Against 15 barriers of small molecules on Ru, Rh, Ir and NiAl, derived from measurements (three are those of functionals that match molecular beams, one of them RPBE), the mean absolute error was 0.41 eV (46% of the mean size) in rev-vdW-DF2, 0.50 (55%) in r²SCAN+rVV10, 0.35 (39%) in optB88-vdW and 0.16 (18%) in RPBE. On average rev-vdW-DF2 put the 7 from the gas 0.56 eV (77%) too low, the 5 splittings on the surface 0.29 eV (31%) too low and the 3 recombinations 0.28 eV (22%) too high. In rev-vdW-DF2, 29 differences between them of over 0.2 eV (0.87 on average) were 58% off, and 86% had the right sign. So rev-vdW-DF2 missed our pass mark (0.2 eV and 25%, with differences under 50% off and 85% right in sign). RPBE met it. Trends between faces are barely tested. No measured case had a halogen, a precursor or a large ligand, or was on Mo or a silicide.", "A random 162 steps were searched again on PET-MAD alone, about three times as hard and from another seed. In rev-vdW-DF2 its top was over 0.1 eV lower (about 14% of a typical barrier) in 24, and that much higher in 11. Only 10 of the lower ones were converged saddles that lead to the products, and those were at most 0.5 eV lower.", "As a test of the program alone, VASP made r²SCAN+rVV10 single points on the same structures for 1099 steps of smaller fragments without spin. Its barriers differed from our DFT code's by a mean 0.004 eV (0.6% of their mean size), and by at most 0.03."], "outcome": "The top is a saddle that was converged on DFT's forces, with a negative curvature along its mode. DFT relaxations from its two sides gave the structures before and after it. Those could stop at 0.05 eV/Å, so either may be a shelf and no true minimum.", "top_above_the_reactants_eV": {"rev-vdW-DF2": 0.53, "r²SCAN+rVV10": 0.78, "optB88-vdW": 0.58, "RPBE": 0.63, "range": "0.25 eV, 40% of their mean size (0.25 eV without RPBE)"}, "reaction_energy_eV": {"rev-vdW-DF2": 0.02, "r²SCAN+rVV10": 0.21, "optB88-vdW": 0.06, "RPBE": 0.1, "range": "0.19 eV, of values near zero (0.19 eV without RPBE)", "signs": "too near zero to tell"}, "rates": {"about": "By transition-state theory, at kT/h over the highest in free energy of the top and the two sides, with no tunnelling, diffusion or count of equivalent paths. Where two fragments meet, a constant is per site, and is to be multiplied by both coverages. The adsorbate's atoms vibrate harmonically on a rigid slab, with imaginary modes and those under 50 cm⁻¹ raised to that, which understates the entropy of what is loosely bound.", "°C": [200, 300, 400], "forward": {"rev-vdW-DF2_zero_point_change_to_the_top_eV": -0.13, "rev-vdW-DF2_prefactor_over_the_top_at_300_°C_per_s": "8.6e+12", "log10_rate_constant_per_s": {"rev-vdW-DF2": [8.6, 9.4, 10.0], "r²SCAN+rVV10": [5.9, 7.2, 8.1], "optB88-vdW": [8.1, 9.0, 9.6], "RPBE": [7.5, 8.5, 9.2], "range": [2.7, 2.2, 1.9], "range_without_RPBE": [2.7, 2.2, 1.9]}}, "backward": {"rev-vdW-DF2_zero_point_change_to_the_top_eV": -0.03, "rev-vdW-DF2_prefactor_over_the_top_at_300_°C_per_s": "1.4e+13", "log10_rate_constant_per_s": {"rev-vdW-DF2": [8.0, 9.0, 9.6], "r²SCAN+rVV10": [7.4, 8.4, 9.2], "optB88-vdW": [7.9, 8.9, 9.6], "RPBE": [7.8, 8.8, 9.5], "range": [0.6, 0.6, 0.4], "range_without_RPBE": [0.6, 0.6, 0.4]}}}, "in_rev-vdW-DF2": {"apart": {"CHCHCO*": "C to 3 Co (×2); C to 1 Co; O to 1 Co", "CCHCO*": "C to 3 Co (×2); C to 1 Co; O to 1 Co", "H*": "H to 3 Co"}, "along_the_path": {"before": {"eV_against_the_top_on_the_structures_mesh": -0.51, "parting_C1–H2_Å": 1.13, "bonded": "C to 3 Co (×2); C to 1 Co; O to 1 Co"}, "top": {"eV_against_the_top_on_the_structures_mesh": 0.0, "parting_C1–H2_Å": 1.69, "bonded": "C to 3 Co (×2); H to 1 Co; C to 1 Co; O to 1 Co"}, "after": {"eV_against_the_top_on_the_structures_mesh": -0.53, "parting_C1–H2_Å": 2.9, "bonded": "C to 3 Co (×2); H to 3 Co; C to 1 Co; O to 1 Co"}}, "at_the_top": {"bonds_to_the_slab_Å": {"C1–Co(s)": [1.82, 1.87, 1.95], "H2–Co(s)": [1.52], "C3–Co(s)": [2.12], "C5–Co(s)": [1.95, 2.12, 2.26], "O6–Co(s)": [1.99]}, "own_bonds_Å": {"C1–C3": 1.42, "C3–H4": 1.1, "C3–C5": 1.44, "C5–O6": 1.29}, "bader_charge_e": -1.08, "bader_charges_e": {"C1": -0.45, "H2": -0.06, "C3": -0.06, "H4": 0.08, "C5": 0.45, "O6": -1.03}, "work_function_eV": {"clean": 5.21, "with_it": 5.07}, "d_band_centre_of_the_bonded_atoms_when_clean_eV": -1.39, "moment_of_the_cell_μB": {"clean": 106.89, "with_it": 103.77}, "largest_move_of_a_slab_atom_Å": 0.12, "wavenumbers_cm-1": "734i 152 213 269 290 317 394 414 477 548 638 793 1035 1138 1302 1313 1840 3024", "structure_Å": "C1 0.00 0.00 1.20; H2 1.45 -0.76 1.61; C3 -0.27 1.09 2.06; H4 0.37 1.41 2.89; C5 -1.32 1.96 1.56; O6 -1.53 3.15 2.00; Co(s) -1.27 -0.71 0.02; Co(s) 1.28 -0.69 0.11; Co(s) 0.06 1.54 0.01; Co(s) -2.47 1.45 0.07; Co(s) -1.25 3.68 0.10"}}, "run_times": ["a search for a fragment's poses with the learned potential PET-MAD (70 atoms): 375 s on 16 vCPUs (Intel Xeon).", "a search for a step's saddles with the learned potential PET-MAD (70 atoms): 531 s on 16 vCPUs (AMD EPYC).", "rev-vdW-DF2 search for a saddle and its ends in our DFT code, with the learned potential PET-MAD choosing the steps (70 atoms): 908 s on 16 vCPUs (AMD EPYC).", "rev-vdW-DF2 relaxation of a slab in our DFT code (64 atoms): 82 s on 16 vCPUs (Intel Xeon).", "rev-vdW-DF2 single point on a slab in our DFT code, with a search for lower electronic states, 3 runs (64 to 70 atoms): 138 to 294 s each on 16 vCPUs (AMD EPYC, Intel Xeon).", "r²SCAN+rVV10 single point on a slab in our DFT code, with a search for lower electronic states, 2 runs (64 to 70 atoms): 241 to 745 s each on 16 vCPUs (AMD EPYC, Intel Xeon).", "optB88-vdW single point on a slab in our DFT code, with a search for lower electronic states, 2 runs (64 to 70 atoms): 203 to 277 s each on 16 vCPUs (AMD EPYC, Intel Xeon).", "RPBE single point on a slab in our DFT code, with a search for lower electronic states, 2 runs (64 to 70 atoms): 124 to 158 s each on 16 vCPUs (AMD EPYC, Intel Xeon).", "searches for saddles and their ends with a learned potential, and not DFT (70 atoms): 21 s on one shared H100.", "rev-vdW-DF2 force constants of an adsorbate by finite differences in our DFT code (70 atoms): 769 s on 16 vCPUs (AMD EPYC)."]}